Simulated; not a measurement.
{"property": "segregation of a dopant, solute or vacancy to a planar fault", "host": "Rh", "host_structure": "fcc", "fault": "coherent twin boundary on (1 1 1)", "guest": "In on a site of Rh", "series": ["Guests on sites of Rh at the coherent twin boundary on (1 1 1) in fcc Rh"], "definition": "A segregation energy is that of the cell with the guest at a site, less that with it at the reference, 8.8 Å from the fault's middle. A negative one means that the fault binds the guest.", "method": "r²SCAN, with plane waves and PAW, in a fixed periodic cell of 192 sites, in which the faults lie 18 Å apart and the guest 9.3 Å from its images. The learned potential PET-MAD, which knows no charge, relaxed 15 starts, with the guest or its neighbours pushed off each site. r²SCAN relaxed every atom, from each ideal site, keeping each start's symmetry. The plane waves faded out smoothly about a cutoff of 450 eV, with Gaussian smearing of 0.2 eV, and energies are taken to zero width. It was relaxed on 4×4×1 k-points, and its energy is on 7×7×2. The DFT code's search for lower electronic states ran on each final structure, on the coarser mesh, and included magnetic ones. PBEsol and RPBE repeated the main sites as single points on r²SCAN's structures, at 360 and 360 eV. The structures were scaled by 0.995 for PBEsol and 1.014 for RPBE, which brings the pure host to that functional's own volume. There is no spin–orbit coupling, and no vibration or temperature. Neighbours are listed out to 3.28 Å, or to 1.22 times the nearest one's distance if that is more.", "known_errors": "No segregation energy has been checked directly. The changes that they imply in an intrinsic fault's energy missed their check against four measured alloys of Cu and Ag, with 5 to 10% of solute: all fell, as measured, but the median error was 75% (8 mJ/m²), and the three of Cu fell too far. Wider or longer cells, or denser k-meshes, moved the energies of ten substitutional solutes in nonmagnetic elemental metals by 0.005 eV (5%) on average, and at most by 0.02. Larger cells weren't tried in compounds. A search with three times the starts and no symmetry changed one of 13 cases drawn at random, none of them an interstitial, by over 0.01 eV. That was Ni in TiN, by 0.06, which can leave its site in several directions. A metal's expansion is an estimate, corrected by the finer mesh's stress and a guessed stiffness, and can differ by 0.05 Å from its relaxed structure's.", "segregation_energy_on_the_site_nearest_the_fault's_middle_eV": {"r2SCAN": -0.056, "PBEsol": -0.061, "RPBE": -0.051}, "agreement": "The methods agree on the sign. They span 0.01, or 18% of their mean size.", "lowest_site_near_the_fault": {"height_ang": -2.2, "segregation_energy_eV": {"r2SCAN": -0.057, "PBEsol": -0.044, "RPBE": -0.042}}, "sites": [{"height_ang": 0.0, "segregation_energy_eV": {"r2SCAN": -0.056, "PBEsol": -0.061, "RPBE": -0.051}, "r2SCAN": {"without_the_guest": {"stacking": "hexagonal", "neighbours_ang": "6 Rh at 2.688, 6 Rh at 2.693", "bader_charge_e": -0.01}, "neighbours_ang": "6 Rh at 2.731, 6 Rh at 2.742", "move_off_the_site_ang": 0.0, "bader_charge_e": 0.8, "segregation_on_the_coarser_mesh_eV": -0.058}}, {"height_ang": -2.2, "segregation_energy_eV": {"r2SCAN": -0.057, "PBEsol": -0.044, "RPBE": -0.042}, "r2SCAN": {"without_the_guest": {"stacking": "cubic", "neighbours_ang": "3 Rh at 2.682, 6 Rh at 2.688, 3 Rh at 2.693", "bader_charge_e": 0.01}, "neighbours_ang": "6 Rh at 2.726, 6 Rh at 2.744", "move_off_the_site_ang": 0.01, "bader_charge_e": 0.82, "segregation_on_the_coarser_mesh_eV": -0.075}}, {"height_ang": -4.39, "segregation_energy_eV": {"r2SCAN": 0.032}, "r2SCAN": {"without_the_guest": {"stacking": "cubic", "neighbours_ang": "3 Rh at 2.682, 9 Rh at 2.688", "bader_charge_e": 0.0}, "neighbours_ang": "6 Rh at 2.727, 6 Rh at 2.742", "move_off_the_site_ang": 0.01, "bader_charge_e": 0.81, "segregation_on_the_coarser_mesh_eV": 0.026}}, {"height_ang": -6.58, "segregation_energy_eV": {"r2SCAN": 0.006}, "r2SCAN": {"without_the_guest": {"stacking": "cubic", "neighbours_ang": "12 Rh at 2.688", "bader_charge_e": 0.0}, "neighbours_ang": "6 Rh at 2.728, 6 Rh at 2.745", "move_off_the_site_ang": 0.0, "bader_charge_e": 0.81, "segregation_on_the_coarser_mesh_eV": -0.001}}, {"height_ang": -8.78, "role": "the reference", "stands_at_eV": 0.0, "r2SCAN": {"without_the_guest": {"stacking": "cubic", "neighbours_ang": "12 Rh at 2.688", "bader_charge_e": 0.0}, "neighbours_ang": "6 Rh at 2.728, 6 Rh at 2.744", "move_off_the_site_ang": 0.0, "bader_charge_e": 0.81}}], "change_in_the_fault's_energy_for_each_percent_of_those_sites_mJ_per_m2": {"about": "It's an estimate for dilute guests spread at random, with no segregation. One part sums the energies on the 5 atomic planes of Rh nearest the fault, and is uncertain by about 0.8, from the reference alone. The other is from the fault's own stress, as each per cent changes the lattice by +0.13%, taken as alike along all axes.", "r2SCAN": -3.6, "its_parts": {"from_the_sites": -2.7, "from_the_lattice": -0.9}}, "relaxation_volume_at_the_reference_from_the_cell's_pressure_r2SCAN_ang3": 5.4, "clean_fault_r2SCAN": {"energy_mJ_per_m2": 118, "expansion_along_the_normal_ang": 0.0, "volume_for_each_site_ang3": 13.73}, "perfect_crystal_r2SCAN": {"space_group": "Fm-3m (225)", "unstrained_cell_to_which_the_indices_refer": {"a_ang": 3.801, "b_ang": 3.801, "c_ang": 3.801, "alpha": 90.0, "beta": 90.0, "gamma": 90.0}, "bulk_modulus_at_fixed_shape_and_sites_GPa": 281}, "structures_r2SCAN": {"about": "The atoms are those nearest the guest, in Å from it, with z along the fault's normal.", "cell_ang": [[8.063, -4.655, 0.0], [0.0, 9.311, 0.0], [0.0, 0.0, 35.118]], "at_a_height_of_0.0_ang": ["In 0.000 0.000 0.000", "Rh 1.360 2.368 0.000", "Rh 2.731 -0.006 0.000", "Rh -1.371 -2.362 0.000", "Rh 1.371 -2.362 0.000", "Rh -2.731 -0.006 0.000", "Rh -1.360 2.368 0.000", "Rh -1.367 0.789 -2.242", "Rh -1.367 0.789 2.242", "Rh 0.000 -1.578 -2.242", "Rh 0.000 -1.578 2.242", "Rh 1.367 0.789 -2.242", "Rh 1.367 0.789 2.242", "Rh -2.683 -1.549 -2.206", "Rh -2.683 -1.549 2.206", "Rh 2.683 -1.549 -2.206", "Rh 2.683 -1.549 2.206", "Rh 0.000 3.098 -2.206", "Rh 0.000 3.098 2.206", "Rh 4.029 2.326 0.000", "Rh 0.000 -4.652 0.000", "Rh -4.029 2.326 0.000", "Rh -1.345 -0.776 -4.400", "Rh -1.345 -0.776 4.400", "Rh 0.000 1.553 -4.400", "Rh 0.000 1.553 4.400", "Rh 1.345 -0.776 -4.400", "Rh 1.345 -0.776 4.400", "Rh -2.691 3.105 -2.211", "Rh -2.691 3.105 2.211"], "at_the_reference": ["In 0.000 0.000 0.000", "Rh 1.364 2.363 0.000", "Rh 2.728 0.000 0.000", "Rh -1.364 -2.363 0.000", "Rh 1.364 -2.363 0.000", "Rh -2.728 0.000 0.000", "Rh -1.364 2.363 0.000", "Rh 1.368 0.790 -2.244", "Rh -1.368 -0.790 2.244", "Rh 1.368 -0.790 2.244", "Rh 0.000 -1.580 -2.244", "Rh 0.000 1.580 2.244", "Rh -1.368 0.790 -2.244", "Rh 2.681 1.548 2.197", "Rh -2.681 -1.548 -2.197", "Rh 0.000 -3.096 2.197", "Rh 2.681 -1.548 -2.197", "Rh -2.681 1.548 2.197", "Rh 0.000 3.096 -2.197", "Rh 4.032 2.328 0.000", "Rh 0.000 4.655 0.000", "Rh 4.032 -2.328 0.000", "Rh 2.694 -3.105 2.204", "Rh 1.342 -3.885 -2.204", "Rh -1.342 3.885 2.204", "Rh -2.694 3.105 -2.204", "Rh 1.345 0.776 4.407", "Rh -1.345 -0.776 -4.407", "Rh 0.000 -1.553 4.407", "Rh 1.345 -0.776 -4.407"]}, "run_times": ["r²SCAN relaxation of the perfect crystal, in the DFT code (1 atoms): 13 s on 8 vCPUs (AMD EPYC).", "r²SCAN relaxation of a fault, with single points of it and of the perfect crystal, in the DFT code (16 atoms): 461 s on 16 vCPUs (AMD EPYC).", "a search of a guest's sites and forms on the learned potential PET-MAD (192 atoms): 63 s on 16 vCPUs (Intel Xeon).", "r²SCAN runs of the wide cell without a guest, in the DFT code, 2 runs (192 atoms): 415 to 958 s each on 16 vCPUs (AMD EPYC, Intel Xeon).", "r²SCAN relaxation and single point of a guest at one site, in the DFT code, 5 runs (192 atoms): 1,274 to 6,740 s each on 32 vCPUs (AMD EPYC, Intel Xeon).", "PBEsol search for the perfect crystal's volume, in the DFT code (1 atoms): 7 s on 8 vCPUs (AMD EPYC).", "PBEsol single points on r²SCAN's structures, in the DFT code, 3 runs (192 atoms): 651 to 3,731 s each on 16 vCPUs (AMD EPYC, Intel Xeon Platinum 8488C).", "RPBE search for the perfect crystal's volume, in the DFT code (1 atoms): 8 s on 8 vCPUs (AMD EPYC).", "RPBE single points on r²SCAN's structures, in the DFT code, 3 runs (192 atoms): 844 to 3,711 s each on 16 vCPUs (AMD EPYC 9755, Intel Xeon, Intel Xeon 6975P-C)."]}